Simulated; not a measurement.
{"formula": "Ca2AlTiSi2O9F", "space_group": "P1", "property": "band gap under pressure", "method": {"name": "r²SCAN, from cells of slightly less and more volume with the shape and atoms relaxed, at 0 K", "program": "dft", "known_error": "In our tests of r²SCAN on nine mostly stiff crystals without moments, the gap's dE/d ln V was on average 1.0 eV from the measured one and its dE/dP 7 meV per GPa, though a soft crystal's error per GPa can be many times that."}, "notes": ["The remaining notes are on the crystal's structure and ground state.", "In a wide-gap oxide of Ti, V, Nb, Ta, Mo or W, the gap in r²SCAN is typically 0 to 15% below the measured edge of absorption, by our tests."], "caution": "The crystal's structure or ground state is in some doubt; see the notes after the results.", "values": {"gap_slope_with_pressure_meV_per_GPa": 20.4, "gap_slope_with_log_volume_eV": -2.59, "least_direct_gap_slope_with_log_volume_eV": -2.7, "hydrostatic_bulk_modulus_GPa": 127}, "structure": {"cell": {"a": 5.358, "b": 5.423, "c": 7.043, "alpha": 104.78, "beta": 104.12, "gamma": 105.8}, "sites": [["Ca", "1a", 0, 0, 0], ["Ca", "1a", 0.3387, 0.6746, 0.5297], ["Al", "1a", 0.6697, 0.3357, 0.7703], ["Ti", "1a", 0.6754, 0.3291, 0.2452], ["Si", "1a", 0.3473, 0.6474, 0.0104], ["Si", "1a", 0.9886, 0.0255, 0.5226], ["O", "1a", 0.0405, 0.5762, 0.8498], ["O", "1a", 0.2966, 0.0979, 0.6802], ["O", "1a", 0.3574, 0.4466, 0.1506], ["O", "1a", 0.4187, 0.9559, 0.1724], ["O", "1a", 0.5619, 0.6423, 0.8804], ["O", "1a", 0.7423, 0.2687, 0.0132], ["O", "1a", 0.772, 0.0322, 0.6495], ["O", "1a", 0.9148, 0.7136, 0.3686], ["O", "1a", 0.983, 0.2259, 0.3832], ["F", "1a", 0.5948, 0.4032, 0.5255]], "relaxed_in": "r²SCAN", "starting_structure": "a calculated one from the Materials Project"}, "ground_state": {"method": "r²SCAN", "program": "dft", "energy_above_hull_meV_per_atom": 0, "band_gap_eV": 3.87, "magnetic_order": "none"}, "notes_on_the_results": {"notes": ["With 2% less and more volume (steps of 0.02 in ln V), and the shape and atoms relaxed, the pressure changes by +2.62 and −2.45 GPa, which is a bulk modulus of 127 GPa. Each 1% of volume changes a by 0.34%, b by 0.24% and c by 0.47%, and the angles too.", "The r²SCAN gap changes by +54 meV when squeezed and by −50 meV when stretched, so dE/d ln V is −2.59 eV and dE/dP is 20.4 meV per GPa.", "The least direct gap changes by +56 meV when squeezed and by −52 meV when stretched, so its dE/d ln V is −2.70 eV and its dE/dP is 21.3 meV per GPa.", "The remaining notes are on the crystal's structure and ground state.", "Learned potentials relaxed some other structures of this formula and put them higher, and DFT didn't calculate them, so one may still be lower."]}, "run_times": {"this_property": ["r²SCAN relaxation in a fixed cell, 11 runs (16 atoms, 245 k-points): from 28 s (1 step) to 63 s (5 steps) on 16 vCPUs (AMD EPYC), summing to 8.3 min.", "r²SCAN single point with band energies, 3 runs (16 atoms): from 13 s (64 k-points, bands at 107 k-points) to 16 s (60 k-points, bands at 94 k-points) on 16 vCPUs (AMD EPYC), summing to 42 s.", "Together these used 2.4 vCPU-hours."]}}